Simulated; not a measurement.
{"material": "amorphous Al₀.₆Mg₀.₄O₁.₃ on 4H-SiC", "family": "amorphous insulators on GaN and silicon carbide", "design": {"channel": "4H-SiC", "host": "Al", "guest": "Mg", "share": 0.4, "nitrogen": 0}, "what": "one periodic stack of amorphous Al₀.₆Mg₀.₄O₁.₃ and 4H-SiC(0001), with two interfaces", "formula": "Al30Mg20C120H24O77Si120", "method": "Quenched from the melt with the learned potential PET-MAD, and partly relaxed in r²SCAN with the channel's inner planes held. The barriers use this stack's line-up, HSE06 edges for the channel, and dielectric-dependent PBE0 edges for the vibrating glass. The channel is two mirrored halves, whose backs are capped with hydrogen and face each other across a gap.", "check_against_measurements": {"summary": "Barriers for holes were compared with 18 photoemission values from three groups, mostly of simple oxides on GaN. A change of insulator within one group's values was 0.63 eV off, against 1.03 eV for predicting no change, but among the metal oxides alone it was hardly better than predicting no change. Barriers for electrons failed the same check (1.6 eV off, no better than no change), and oxynitrides, the interface's own dipole and the other properties are unchecked.", "properties": {"barrier for holes": {"bar": "missed, with an error in a change of 0.63 eV, where 0.5 was allowed and predicting no change gives 1.03", "least_change_taken_as_resolved": "0.65 eV"}}, "failed": {"barrier for electrons": "an error in a change of 1.63 eV, against a bar of 0.50 and 1.60 for predicting no change"}}, "known_limit": "Against 12 measured cases on GaN and SiC, ten of this method's conduction edges were within about 0.8 eV, as often high as low. MgO's was about 3 eV too low, and that of an oxide of Al and Ti 1.5 eV too high. So a change in the barrier for electrons between insulators was no better than predicting none.", "caveats": ["By our own rule, a cell is partly crystallised if its cations' strongest Bragg peak is over half a perfect crystal's. Glassy ones have 0.15 to 0.4 of it, and some lie between.", "The hybrid's gaps of these glasses can miss those of real films by about 2 eV either way. Silica's is 9.9 eV against a measured 8.9 (Afanas'ev and Stesmans, 2000), and MgO's barriers on GaN are 2.3 eV for holes and 0.1 for electrons, against a measured 1.2 and 2.8 (Supardan and colleagues, 2019)."], "against_photoemission": "This very pair wasn't compared. In the check's Al₂O₃ on 4H-SiC, the insulator's conduction edge over the channel's valence edge is 0.82 eV below one group's measured value, and the barrier for holes is 0.71 eV above one group's measured value. This design may miss by another amount.", "quench_ps": 13.8, "partly_crystallised": false, "strongest_bragg_peak_of_the_cations": 0.273, "barriers_ev": {"electrons": 1.454, "holes": 2.261}, "r2scan_gap_at_one_k_point_ev": 2.714, "largest_force_left_ev_angstrom": 0.043, "structure_from_learned_potential": {"lattice_angstrom": [[9.228, 5.328, 0.0], [-9.228, 5.328, 0.0], [0.0, 0.0, 45.142]], "sites_fractional": [["Si", 0.9936, 0.4948, 0.6081], ["Si", 0.1658, 0.8391, 0.608], ["Si", 0.9949, 0.0, 0.6076], ["Si", 0.167, 0.3325, 0.6104], ["Si", 0.3339, 0.6696, 0.6065], ["Si", 0.3343, 0.1708, 0.6079], ["Si", 0.5008, 0.5021, 0.6068], ["Si", 0.6671, 0.8387, 0.6062], ["Si", 0.5037, 0.0049, 0.606], ["Si", 0.6672, 0.3335, 0.6053], ["Si", 0.8369, 0.6721, 0.6045], ["Si", 0.8336, 0.1696, 0.6067], ["C", 0.1635, 0.6675, 0.5953], ["C", 0.3347, 0.004, 0.5942], ["C", 0.1658, 0.1668, 0.5949], ["C", 0.3321, 0.5007, 0.5945], ["C", 0.4994, 0.8352, 0.5927], ["C", 0.4987, 0.3345, 0.593], ["C", 0.6657, 0.6702, 0.5932], ["C", 0.8324, 0.0026, 0.5928], ["C", 0.6681, 0.1682, 0.5922], ["C", 0.8335, 0.5013, 0.5924], ["C", 0.0029, 0.8393, 0.5924], ["C", 0.0021, 0.3339, 0.5939], ["Si", 0.1655, 0.6665, 0.5519], ["Si", 0.3333, 0.001, 0.5515], ["Si", 0.1664, 0.1667, 0.552], ["Si", 0.3326, 0.4996, 0.5518], ["Si", 0.5, 0.8335, 0.5508], ["Si", 0.4991, 0.3331, 0.5511], ["Si", 0.666, 0.6672, 0.551], ["Si", 0.8333, 0.0005, 0.551], ["Si", 0.6671, 0.1668, 0.5507], ["Si", 0.8338, 0.4999, 0.5509], ["Si", 0.0011, 0.8349, 0.5509], ["Si", 0.0007, 0.3334, 0.5517], ["C", 0.1667, 0.5, 0.5375], ["C", 0.3333, 0.8333, 0.5375], ["C", 0.1667, 1.0, 0.5375], ["C", 0.3333, 0.3333, 0.5375], ["C", 0.5, 0.6667, 0.5375], ["C", 0.5, 0.1667, 0.5375], ["C", 0.6667, 0.5, 0.5375], ["C", 0.8333, 0.8333, 0.5375], ["C", 0.6667, 1.0, 0.5375], ["C", 0.8333, 0.3333, 0.5375], ["C", 0.0, 0.6667, 0.5375], ["C", 0.0, 0.1667, 0.5375], ["Si", 0.1667, 0.5, 0.4955], ["Si", 0.3333, 0.8333, 0.4955], ["Si", 0.1667, 1.0, 0.4955], ["Si", 0.3333, 0.3333, 0.4955], ["Si", 0.5, 0.6667, 0.4955], ["Si", 0.5, 0.1667, 0.4955], ["Si", 0.6667, 0.5, 0.4955], ["Si", 0.8333, 0.8333, 0.4955], ["Si", 0.6667, 1.0, 0.4955], ["Si", 0.8333, 0.3333, 0.4955], ["Si", 0.0, 0.6667, 0.4955], ["Si", 0.0, 0.1667, 0.4955], ["C", 0.1667, 0.6667, 0.4815], ["C", 0.3333, 0.0, 0.4815], ["C", 0.1667, 0.1667, 0.4815], ["C", 0.3333, 0.5, 0.4815], ["C", 0.5, 0.8333, 0.4815], ["C", 0.5, 0.3333, 0.4815], ["C", 0.6667, 0.6667, 0.4815], ["C", 0.8333, 0.0, 0.4815], ["C", 0.6667, 0.1667, 0.4815], ["C", 0.8333, 0.5, 0.4815], ["C", 0.0, 0.8333, 0.4815], ["C", 0.0, 0.3333, 0.4815], ["Si", 0.1667, 0.6667, 0.4397], ["Si", 0.3333, 0.0, 0.4397], ["Si", 0.1667, 0.1667, 0.4397], ["Si", 0.3333, 0.5, 0.4397], ["Si", 0.5, 0.8333, 0.4397], ["Si", 0.5, 0.3333, 0.4397], ["Si", 0.6667, 0.6667, 0.4397], ["Si", 0.8333, 0.0, 0.4397], ["Si", 0.6667, 0.1667, 0.4397], ["Si", 0.8333, 0.5, 0.4397], ["Si", 0.0, 0.8333, 0.4397], ["Si", 0.0, 0.3333, 0.4397], ["C", 1.0, 0.5, 0.4259], ["C", 0.1667, 0.8333, 0.4259], ["C", 0.0, 0.0, 0.4259], ["C", 0.1667, 0.3333, 0.4259], ["C", 0.3333, 0.6667, 0.4259], ["C", 0.3333, 0.1667, 0.4259], ["C", 0.5, 0.5, 0.4259], ["C", 0.6667, 0.8333, 0.4259], ["C", 0.5, 1.0, 0.4259], ["C", 0.6667, 0.3333, 0.4259], ["C", 0.8333, 0.6667, 0.4259], ["C", 0.8333, 0.1667, 0.4259], ["Si", 1.0, 0.5, 0.384], ["Si", 0.1667, 0.8333, 0.384], ["Si", 0.0, 0.0, 0.384], ["Si", 0.1667, 0.3333, 0.384], ["Si", 0.3333, 0.6667, 0.384], ["Si", 0.3333, 0.1667, 0.384], ["Si", 0.5, 0.5, 0.384], ["Si", 0.6667, 0.8333, 0.384], ["Si", 0.5, 1.0, 0.384], ["Si", 0.6667, 0.3333, 0.384], ["Si", 0.8333, 0.6667, 0.384], ["Si", 0.8333, 0.1667, 0.384], ["C", 0.1667, 0.6667, 0.37], ["C", 0.3333, 0.0, 0.37], ["C", 0.1667, 0.1667, 0.37], ["C", 0.3333, 0.5, 0.37], ["C", 0.5, 0.8333, 0.37], ["C", 0.5, 0.3333, 0.37], ["C", 0.6667, 0.6667, 0.37], ["C", 0.8333, 0.0, 0.37], ["C", 0.6667, 0.1667, 0.37], ["C", 0.8333, 0.5, 0.37], ["C", 0.0, 0.8333, 0.37], ["C", 0.0, 0.3333, 0.37], ["H", 0.1667, 0.6667, 0.3463], ["H", 0.3333, 0.0, 0.3463], ["H", 0.1667, 0.1667, 0.3463], ["H", 0.3333, 0.5, 0.3463], ["H", 0.5, 0.8333, 0.3463], ["H", 0.5, 0.3333, 0.3463], ["H", 0.6667, 0.6667, 0.3463], ["H", 0.8333, 0.0, 0.3463], ["H", 0.6667, 0.1667, 0.3463], ["H", 0.8333, 0.5, 0.3463], ["H", 0.0, 0.8333, 0.3463], ["H", 0.0, 0.3333, 0.3463], ["Si", 0.0039, 0.5044, 0.9987], ["Si", 0.1694, 0.8359, 0.0005], ["Si", 0.0026, 0.9998, 0.0014], ["Si", 0.1633, 0.3299, 0.9999], ["Si", 0.3351, 0.6677, 0.9999], ["Si", 0.3367, 0.1718, 0.9994], ["Si", 0.5049, 0.5033, 0.0012], ["Si", 0.6692, 0.8375, 0.9998], ["Si", 0.505, 0.0096, 0.9973], ["Si", 0.6713, 0.3394, 0.0006], ["Si", 0.8365, 0.6705, 0.0006], ["Si", 0.8348, 0.1676, 0.9999], ["C", 0.1702, 0.6695, 0.0141], ["C", 0.3366, 0.0038, 0.0127], ["C", 0.1686, 0.1678, 0.014], ["C", 0.3332, 0.499, 0.0129], ["C", 0.5014, 0.8385, 0.012], ["C", 0.5023, 0.3365, 0.0145], ["C", 0.6696, 0.6705, 0.0145], ["C", 0.8358, 0.0018, 0.0141], ["C", 0.6699, 0.1696, 0.0136], ["C", 0.8384, 0.5048, 0.0135], ["C", 0.0032, 0.8348, 0.0143], ["C", 0.0005, 0.3355, 0.0132], ["Si", 0.1672, 0.6671, 0.0558], ["Si", 0.3344, 0.0007, 0.0553], ["Si", 0.1672, 0.1671, 0.0559], ["Si", 0.3329, 0.4995, 0.0556], ["Si", 0.5001, 0.8349, 0.0551], ["Si", 0.5002, 0.3337, 0.056], ["Si", 0.6672, 0.6673, 0.0561], ["Si", 0.8335, 0.0002, 0.0559], ["Si", 0.667, 0.1667, 0.0555], ["Si", 0.8344, 0.5008, 0.0556], ["Si", 0.0005, 0.8334, 0.0562], ["Si", 0.9998, 0.3338, 0.0555], ["C", 0.1667, 0.5, 0.0696], ["C", 0.3333, 0.8333, 0.0696], ["C", 0.1667, 1.0, 0.0696], ["C", 0.3333, 0.3333, 0.0696], ["C", 0.5, 0.6667, 0.0696], ["C", 0.5, 0.1667, 0.0696], ["C", 0.6667, 0.5, 0.0696], ["C", 0.8333, 0.8333, 0.0696], ["C", 0.6667, 1.0, 0.0696], ["C", 0.8333, 0.3333, 0.0696], ["C", 0.0, 0.6667, 0.0696], ["C", 0.0, 0.1667, 0.0696], ["Si", 0.1667, 0.5, 0.1116], ["Si", 0.3333, 0.8333, 0.1116], ["Si", 0.1667, 1.0, 0.1116], ["Si", 0.3333, 0.3333, 0.1116], ["Si", 0.5, 0.6667, 0.1116], ["Si", 0.5, 0.1667, 0.1116], ["Si", 0.6667, 0.5, 0.1116], ["Si", 0.8333, 0.8333, 0.1116], ["Si", 0.6667, 1.0, 0.1116], ["Si", 0.8333, 0.3333, 0.1116], ["Si", 0.0, 0.6667, 0.1116], ["Si", 0.0, 0.1667, 0.1116], ["C", 0.1667, 0.6667, 0.1255], ["C", 0.3333, 0.0, 0.1255], ["C", 0.1667, 0.1667, 0.1255], ["C", 0.3333, 0.5, 0.1255], ["C", 0.5, 0.8333, 0.1255], ["C", 0.5, 0.3333, 0.1255], ["C", 0.6667, 0.6667, 0.1255], ["C", 0.8333, 0.0, 0.1255], ["C", 0.6667, 0.1667, 0.1255], ["C", 0.8333, 0.5, 0.1255], ["C", 0.0, 0.8333, 0.1255], ["C", 0.0, 0.3333, 0.1255], ["Si", 0.1667, 0.6667, 0.1673], ["Si", 0.3333, 0.0, 0.1673], ["Si", 0.1667, 0.1667, 0.1673], ["Si", 0.3333, 0.5, 0.1673], ["Si", 0.5, 0.8333, 0.1673], ["Si", 0.5, 0.3333, 0.1673], ["Si", 0.6667, 0.6667, 0.1673], ["Si", 0.8333, 0.0, 0.1673], ["Si", 0.6667, 0.1667, 0.1673], ["Si", 0.8333, 0.5, 0.1673], ["Si", 0.0, 0.8333, 0.1673], ["Si", 0.0, 0.3333, 0.1673], ["C", 1.0, 0.5, 0.1812], ["C", 0.1667, 0.8333, 0.1812], ["C", 0.0, 0.0, 0.1812], ["C", 0.1667, 0.3333, 0.1812], ["C", 0.3333, 0.6667, 0.1812], ["C", 0.3333, 0.1667, 0.1812], ["C", 0.5, 0.5, 0.1812], ["C", 0.6667, 0.8333, 0.1812], ["C", 0.5, 1.0, 0.1812], ["C", 0.6667, 0.3333, 0.1812], ["C", 0.8333, 0.6667, 0.1812], ["C", 0.8333, 0.1667, 0.1812], ["Si", 1.0, 0.5, 0.2231], ["Si", 0.1667, 0.8333, 0.2231], ["Si", 0.0, 0.0, 0.2231], ["Si", 0.1667, 0.3333, 0.2231], ["Si", 0.3333, 0.6667, 0.2231], ["Si", 0.3333, 0.1667, 0.2231], ["Si", 0.5, 0.5, 0.2231], ["Si", 0.6667, 0.8333, 0.2231], ["Si", 0.5, 1.0, 0.2231], ["Si", 0.6667, 0.3333, 0.2231], ["Si", 0.8333, 0.6667, 0.2231], ["Si", 0.8333, 0.1667, 0.2231], ["C", 0.1667, 0.6667, 0.2371], ["C", 0.3333, 0.0, 0.2371], ["C", 0.1667, 0.1667, 0.2371], ["C", 0.3333, 0.5, 0.2371], ["C", 0.5, 0.8333, 0.2371], ["C", 0.5, 0.3333, 0.2371], ["C", 0.6667, 0.6667, 0.2371], ["C", 0.8333, 0.0, 0.2371], ["C", 0.6667, 0.1667, 0.2371], ["C", 0.8333, 0.5, 0.2371], ["C", 0.0, 0.8333, 0.2371], ["C", 0.0, 0.3333, 0.2371], ["H", 0.1667, 0.6667, 0.2608], ["H", 0.3333, 0.0, 0.2608], ["H", 0.1667, 0.1667, 0.2608], ["H", 0.3333, 0.5, 0.2608], ["H", 0.5, 0.8333, 0.2608], ["H", 0.5, 0.3333, 0.2608], ["H", 0.6667, 0.6667, 0.2608], ["H", 0.8333, 0.0, 0.2608], ["H", 0.6667, 0.1667, 0.2608], ["H", 0.8333, 0.5, 0.2608], ["H", 0.0, 0.8333, 0.2608], ["H", 0.0, 0.3333, 0.2608], ["Al", 0.1243, 0.5397, 0.7252], ["O", 0.8026, 0.8572, 0.694], ["Mg", 0.0068, 0.8438, 0.9397], ["O", 0.73, 0.5413, 0.7453], ["Mg", 0.7001, 0.5135, 0.6594], ["O", 0.7024, 0.9779, 0.7473], ["O", 0.6925, 0.5499, 0.861], ["O", 0.5784, 0.6682, 0.7339], ["O", 0.2157, 0.0428, 0.8353], ["O", 0.6096, 0.949, 0.8945], ["O", 0.9777, 0.2026, 0.8438], ["O", 0.1645, 0.8576, 0.6445], ["Al", 0.8491, 0.031, 0.8309], ["O", 0.6705, 0.0094, 0.8281], ["O", 0.4959, 0.8442, 0.6973], ["Al", 0.0569, 0.586, 0.8871], ["Mg", 0.952, 0.811, 0.6718], ["Al", 0.8667, 0.0993, 0.7309], ["O", 0.8858, 0.1394, 0.6923], ["Al", 0.7204, 0.3333, 0.8901], ["O", 0.3479, 0.6893, 0.6436], ["O", 0.9849, 0.8072, 0.8245], ["O", 0.3671, 0.4775, 0.9048], ["O", 0.6632, 0.8609, 0.6438], ["O", 0.1373, 0.7444, 0.7877], ["Al", 0.8069, 0.6429, 0.8909], ["O", 0.8325, 0.166, 0.6434], ["Al", 0.1766, 0.6756, 0.9484], ["O", 0.4186, 0.8489, 0.7506], ["O", 0.0082, 0.0023, 0.9646], ["O", 0.9329, 0.8146, 0.7436], ["O", 0.2396, 0.924, 0.7397], ["Al", 0.0327, 0.6307, 0.8173], ["Al", 0.4091, 0.3534, 0.6693], ["O", 0.3506, 0.1813, 0.9633], ["O", 0.9386, 0.0173, 0.7993], ["Al", 0.3376, 0.8707, 0.7148], ["O", 0.9393, 0.2306, 0.7601], ["O", 0.844, 0.1557, 0.9632], ["O", 0.1674, 0.0619, 0.7742], ["Al", 0.773, 0.7168, 0.7212], ["O", 0.4221, 0.0166, 0.7973], ["O", 0.0955, 0.6803, 0.8539], ["O", 0.4324, 0.3935, 0.7579], ["Al", 0.5108, 0.2072, 0.9467], ["O", 0.1052, 0.4535, 0.8827], ["O", 0.8329, 0.6869, 0.9641], ["Al", 0.8969, 0.3123, 0.6732], ["O", 0.4762, 0.2865, 0.8203], ["O", 0.4372, 0.0079, 0.8606], ["O", 0.9689, 0.9889, 0.6439], ["Al", 0.123, 0.3564, 0.8246], ["O", 0.7339, 0.2672, 0.7849], ["Al", 0.079, 0.9717, 0.8075], ["O", 0.6695, 0.8309, 0.9636], ["O", 0.6811, 0.2637, 0.8534], ["Al", 0.9178, 0.3694, 0.777], ["O", 0.1772, 0.3292, 0.6464], ["Mg", 0.774, 0.9013, 0.8948], ["Mg", 0.6944, 0.3624, 0.8171], ["Al", 0.3882, 0.4798, 0.7315], ["O", 0.2869, 0.4207, 0.8441], ["O", 0.9838, 0.4746, 0.6447], ["Mg", 0.3301, 0.475, 0.9441], ["O", 0.023, 0.5226, 0.9629], ["Mg", 0.49, 0.4586, 0.8427], ["Mg", 0.571, 0.7815, 0.837], ["Al", 0.995, 0.1462, 0.9475], ["O", 0.5151, 0.5231, 0.9645], ["O", 0.9804, 0.805, 0.8965], ["O", 0.8479, 0.5558, 0.8039], ["O", 0.6689, 0.3311, 0.6409], ["Al", 0.4989, 0.8456, 0.6592], ["O", 0.7624, 0.3107, 0.6968], ["Al", 0.4011, 0.096, 0.8312], ["Mg", 0.5987, 0.5601, 0.7731], ["Mg", 0.5738, 0.1895, 0.6739], ["O", 0.8168, 0.6145, 0.6944], ["O", 0.2729, 0.5414, 0.7399], ["O", 0.5121, 0.0032, 0.6425], ["Mg", 0.1147, 0.2561, 0.6917], ["O", 0.5591, 0.3672, 0.6899], ["Mg", 0.3929, 0.8369, 0.8863], ["Al", 0.7237, 0.441, 0.7134], ["O", 0.5193, 0.0421, 0.9606], ["Al", 0.6325, 0.083, 0.8649], ["O", 0.8422, 0.6809, 0.6397], ["O", 0.6647, 0.34, 0.9652], ["Al", 0.2962, 0.5211, 0.8758], ["O", 0.3195, 0.3752, 0.6987], ["O", 0.15, 0.3105, 0.9628], ["O", 0.713, 0.7078, 0.9127], ["Al", 0.2978, 0.882, 0.7733], ["O", 0.3397, 0.1773, 0.647], ["O", 0.0631, 0.4144, 0.6943], ["Mg", 0.1675, 0.5834, 0.667], ["O", 0.0362, 0.4549, 0.8095], ["O", 0.9469, 0.0877, 0.9117], ["Al", 0.8284, 0.989, 0.6662], ["Al", 0.6708, 0.6773, 0.9494], ["O", 0.5909, 0.6343, 0.8119], ["O", 0.1166, 0.9802, 0.6934], ["Al", 0.5525, 0.8222, 0.733], ["Mg", 0.9347, 0.6499, 0.7635], ["O", 0.1767, 0.2969, 0.7937], ["Mg", 0.7823, 0.6916, 0.8286], ["O", 0.396, 0.0234, 0.6905], ["O", 0.5095, 0.4941, 0.6433], ["O", 0.7838, 0.8699, 0.8521], ["Mg", 0.6864, 0.0812, 0.9305], ["O", 0.9764, 0.5018, 0.7481], ["O", 0.042, 0.1088, 0.7331], ["O", 0.1588, 0.8223, 0.9635], ["O", 0.3199, 0.6533, 0.9631], ["O", 0.5605, 0.2412, 0.9106], ["Al", 0.1019, 0.9719, 0.7343], ["Al", 0.2536, 0.0071, 0.6693], ["Mg", 0.3365, 0.2586, 0.7883], ["Mg", 0.1011, 0.8675, 0.861], ["O", 0.8681, 0.5137, 0.8976], ["O", 0.4032, 0.6974, 0.8619], ["O", 0.7886, 0.2153, 0.897], ["Mg", 0.6247, 0.0603, 0.7853], ["Al", 0.0523, 0.1572, 0.7724], ["O", 0.2009, 0.7127, 0.9108], ["Mg", 0.976, 0.2477, 0.8853], ["O", 0.1938, 0.7, 0.7023]]}, "structure_after_r2scan": {"lattice_angstrom": [[9.228, 5.328, 0.0], [-9.228, 5.328, 0.0], [0.0, 0.0, 45.142]], "sites_fractional": [["Si", 0.993, 0.4921, 0.6091], ["Si", 0.163, 0.8352, 0.6081], ["Si", 0.9926, 0.9969, 0.6081], ["Si", 0.1663, 0.334, 0.6095], ["Si", 0.333, 0.6674, 0.6063], ["Si", 0.332, 0.1672, 0.608], ["Si", 0.4989, 0.4987, 0.6072], ["Si", 0.6657, 0.8357, 0.6061], ["Si", 0.5024, 0.002, 0.606], ["Si", 0.6652, 0.3299, 0.6056], ["Si", 0.8347, 0.6684, 0.6051], ["Si", 0.8327, 0.1682, 0.6068], ["C", 0.1624, 0.6653, 0.5953], ["C", 0.3329, 0.001, 0.5943], ["C", 0.1641, 0.165, 0.5953], ["C", 0.3328, 0.5, 0.5938], ["C", 0.4985, 0.8333, 0.5925], ["C", 0.4968, 0.3316, 0.5932], ["C", 0.6643, 0.6673, 0.5934], ["C", 0.831, 0.0005, 0.5929], ["C", 0.6665, 0.1657, 0.592], ["C", 0.8322, 0.4985, 0.5928], ["C", 0.0002, 0.836, 0.5926], ["C", 0.0006, 0.3325, 0.5934], ["Si", 0.165, 0.6659, 0.5522], ["Si", 0.3331, 0.0005, 0.5517], ["Si", 0.166, 0.1663, 0.5522], ["Si", 0.333, 0.4996, 0.5517], ["Si", 0.5, 0.8333, 0.5509], ["Si", 0.4988, 0.3326, 0.5513], ["Si", 0.6657, 0.6667, 0.5513], ["Si", 0.8331, 0.0001, 0.5512], ["Si", 0.6669, 0.1665, 0.5509], ["Si", 0.8337, 0.4994, 0.5513], ["Si", 0.0005, 0.8342, 0.5512], ["Si", 0.0003, 0.3333, 0.5518], ["C", 0.1667, 0.5, 0.5375], ["C", 0.3333, 0.8333, 0.5375], ["C", 0.1667, 1.0, 0.5375], ["C", 0.3333, 0.3333, 0.5375], ["C", 0.5, 0.6667, 0.5375], ["C", 0.5, 0.1667, 0.5375], ["C", 0.6667, 0.5, 0.5375], ["C", 0.8333, 0.8333, 0.5375], ["C", 0.6667, 1.0, 0.5375], ["C", 0.8333, 0.3333, 0.5375], ["C", 0.0, 0.6667, 0.5375], ["C", 0.0, 0.1667, 0.5375], ["Si", 0.1667, 0.5, 0.4955], ["Si", 0.3333, 0.8333, 0.4955], ["Si", 0.1667, 1.0, 0.4955], ["Si", 0.3333, 0.3333, 0.4955], ["Si", 0.5, 0.6667, 0.4955], ["Si", 0.5, 0.1667, 0.4955], ["Si", 0.6667, 0.5, 0.4955], ["Si", 0.8333, 0.8333, 0.4955], ["Si", 0.6667, 1.0, 0.4955], ["Si", 0.8333, 0.3333, 0.4955], ["Si", 0.0, 0.6667, 0.4955], ["Si", 0.0, 0.1667, 0.4955], ["C", 0.1667, 0.6667, 0.4815], ["C", 0.3333, 0.0, 0.4815], ["C", 0.1667, 0.1667, 0.4815], ["C", 0.3333, 0.5, 0.4815], ["C", 0.5, 0.8333, 0.4815], ["C", 0.5, 0.3333, 0.4815], ["C", 0.6667, 0.6667, 0.4815], ["C", 0.8333, 0.0, 0.4815], ["C", 0.6667, 0.1667, 0.4815], ["C", 0.8333, 0.5, 0.4815], ["C", 0.0, 0.8333, 0.4815], ["C", 0.0, 0.3333, 0.4815], ["Si", 0.1667, 0.6667, 0.4397], ["Si", 0.3333, 0.0, 0.4397], ["Si", 0.1667, 0.1667, 0.4397], ["Si", 0.3333, 0.5, 0.4397], ["Si", 0.5, 0.8333, 0.4397], ["Si", 0.5, 0.3333, 0.4397], ["Si", 0.6667, 0.6667, 0.4397], ["Si", 0.8333, 0.0, 0.4397], ["Si", 0.6667, 0.1667, 0.4397], ["Si", 0.8333, 0.5, 0.4397], ["Si", 0.0, 0.8333, 0.4397], ["Si", 0.0, 0.3333, 0.4397], ["C", 1.0, 0.5, 0.4259], ["C", 0.1667, 0.8333, 0.4259], ["C", 0.0, 0.0, 0.4259], ["C", 0.1667, 0.3333, 0.4259], ["C", 0.3333, 0.6667, 0.4259], ["C", 0.3333, 0.1667, 0.4259], ["C", 0.5, 0.5, 0.4259], ["C", 0.6667, 0.8333, 0.4259], ["C", 0.5, 1.0, 0.4259], ["C", 0.6667, 0.3333, 0.4259], ["C", 0.8333, 0.6667, 0.4259], ["C", 0.8333, 0.1667, 0.4259], ["Si", 1.0, 0.5, 0.384], ["Si", 0.1667, 0.8333, 0.384], ["Si", 0.0, 0.0, 0.384], ["Si", 0.1667, 0.3333, 0.384], ["Si", 0.3333, 0.6667, 0.384], ["Si", 0.3333, 0.1667, 0.384], ["Si", 0.5, 0.5, 0.384], ["Si", 0.6667, 0.8333, 0.384], ["Si", 0.5, 1.0, 0.384], ["Si", 0.6667, 0.3333, 0.384], ["Si", 0.8333, 0.6667, 0.384], ["Si", 0.8333, 0.1667, 0.384], ["C", 0.1667, 0.6667, 0.37], ["C", 0.3333, 0.0, 0.37], ["C", 0.1667, 0.1667, 0.37], ["C", 0.3333, 0.5, 0.37], ["C", 0.5, 0.8333, 0.37], ["C", 0.5, 0.3333, 0.37], ["C", 0.6667, 0.6667, 0.37], ["C", 0.8333, 0.0, 0.37], ["C", 0.6667, 0.1667, 0.37], ["C", 0.8333, 0.5, 0.37], ["C", 0.0, 0.8333, 0.37], ["C", 0.0, 0.3333, 0.37], ["H", 0.1667, 0.6667, 0.3463], ["H", 0.3333, 0.0, 0.3463], ["H", 0.1667, 0.1667, 0.3463], ["H", 0.3333, 0.5, 0.3463], ["H", 0.5, 0.8333, 0.3463], ["H", 0.5, 0.3333, 0.3463], ["H", 0.6667, 0.6667, 0.3463], ["H", 0.8333, 0.0, 0.3463], ["H", 0.6667, 0.1667, 0.3463], ["H", 0.8333, 0.5, 0.3463], ["H", 0.0, 0.8333, 0.3463], ["H", 0.0, 0.3333, 0.3463], ["Si", 0.0019, 0.5015, 0.9989], ["Si", 0.1681, 0.8334, 0.0003], ["Si", 0.0021, 0.9977, 0.0014], ["Si", 0.1617, 0.3272, 0.9999], ["Si", 0.3336, 0.6652, 0.9998], ["Si", 0.3361, 0.1694, 0.9993], ["Si", 0.5029, 0.5006, 0.0014], ["Si", 0.6681, 0.8354, 0.9997], ["Si", 0.5039, 0.0073, 0.9973], ["Si", 0.6695, 0.3368, 0.0003], ["Si", 0.835, 0.6681, 0.0007], ["Si", 0.8338, 0.1654, 1.0], ["C", 0.169, 0.6675, 0.0141], ["C", 0.3353, 0.0012, 0.0127], ["C", 0.168, 0.1659, 0.014], ["C", 0.3317, 0.4969, 0.013], ["C", 0.5005, 0.8363, 0.0119], ["C", 0.5013, 0.3346, 0.0146], ["C", 0.6681, 0.6686, 0.0145], ["C", 0.8348, 0.9995, 0.0141], ["C", 0.669, 0.1678, 0.0135], ["C", 0.8365, 0.5023, 0.0135], ["C", 0.0023, 0.8328, 0.0143], ["C", 0.9994, 0.3334, 0.0133], ["Si", 0.1671, 0.6669, 0.0557], ["Si", 0.3341, 0.0001, 0.0551], ["Si", 0.1673, 0.1667, 0.0558], ["Si", 0.3324, 0.4989, 0.0555], ["Si", 0.4999, 0.8345, 0.0549], ["Si", 0.5, 0.3334, 0.0559], ["Si", 0.6671, 0.667, 0.056], ["Si", 0.8332, 0.9997, 0.0558], ["Si", 0.6669, 0.1664, 0.0554], ["Si", 0.8339, 0.5003, 0.0555], ["Si", 0.0004, 0.8331, 0.056], ["Si", 0.9996, 0.3334, 0.0554], ["C", 0.1667, 0.5, 0.0696], ["C", 0.3333, 0.8333, 0.0696], ["C", 0.1667, 1.0, 0.0696], ["C", 0.3333, 0.3333, 0.0696], ["C", 0.5, 0.6667, 0.0696], ["C", 0.5, 0.1667, 0.0696], ["C", 0.6667, 0.5, 0.0696], ["C", 0.8333, 0.8333, 0.0696], ["C", 0.6667, 1.0, 0.0696], ["C", 0.8333, 0.3333, 0.0696], ["C", 0.0, 0.6667, 0.0696], ["C", 0.0, 0.1667, 0.0696], ["Si", 0.1667, 0.5, 0.1116], ["Si", 0.3333, 0.8333, 0.1116], ["Si", 0.1667, 1.0, 0.1116], ["Si", 0.3333, 0.3333, 0.1116], ["Si", 0.5, 0.6667, 0.1116], ["Si", 0.5, 0.1667, 0.1116], ["Si", 0.6667, 0.5, 0.1116], ["Si", 0.8333, 0.8333, 0.1116], ["Si", 0.6667, 1.0, 0.1116], ["Si", 0.8333, 0.3333, 0.1116], ["Si", 0.0, 0.6667, 0.1116], ["Si", 0.0, 0.1667, 0.1116], ["C", 0.1667, 0.6667, 0.1255], ["C", 0.3333, 0.0, 0.1255], ["C", 0.1667, 0.1667, 0.1255], ["C", 0.3333, 0.5, 0.1255], ["C", 0.5, 0.8333, 0.1255], ["C", 0.5, 0.3333, 0.1255], ["C", 0.6667, 0.6667, 0.1255], ["C", 0.8333, 0.0, 0.1255], ["C", 0.6667, 0.1667, 0.1255], ["C", 0.8333, 0.5, 0.1255], ["C", 0.0, 0.8333, 0.1255], ["C", 0.0, 0.3333, 0.1255], ["Si", 0.1667, 0.6667, 0.1673], ["Si", 0.3333, 0.0, 0.1673], ["Si", 0.1667, 0.1667, 0.1673], ["Si", 0.3333, 0.5, 0.1673], ["Si", 0.5, 0.8333, 0.1673], ["Si", 0.5, 0.3333, 0.1673], ["Si", 0.6667, 0.6667, 0.1673], ["Si", 0.8333, 0.0, 0.1673], ["Si", 0.6667, 0.1667, 0.1673], ["Si", 0.8333, 0.5, 0.1673], ["Si", 0.0, 0.8333, 0.1673], ["Si", 0.0, 0.3333, 0.1673], ["C", 1.0, 0.5, 0.1812], ["C", 0.1667, 0.8333, 0.1812], ["C", 0.0, 0.0, 0.1812], ["C", 0.1667, 0.3333, 0.1812], ["C", 0.3333, 0.6667, 0.1812], ["C", 0.3333, 0.1667, 0.1812], ["C", 0.5, 0.5, 0.1812], ["C", 0.6667, 0.8333, 0.1812], ["C", 0.5, 1.0, 0.1812], ["C", 0.6667, 0.3333, 0.1812], ["C", 0.8333, 0.6667, 0.1812], ["C", 0.8333, 0.1667, 0.1812], ["Si", 1.0, 0.5, 0.2231], ["Si", 0.1667, 0.8333, 0.2231], ["Si", 0.0, 0.0, 0.2231], ["Si", 0.1667, 0.3333, 0.2231], ["Si", 0.3333, 0.6667, 0.2231], ["Si", 0.3333, 0.1667, 0.2231], ["Si", 0.5, 0.5, 0.2231], ["Si", 0.6667, 0.8333, 0.2231], ["Si", 0.5, 1.0, 0.2231], ["Si", 0.6667, 0.3333, 0.2231], ["Si", 0.8333, 0.6667, 0.2231], ["Si", 0.8333, 0.1667, 0.2231], ["C", 0.1667, 0.6667, 0.2371], ["C", 0.3333, 0.0, 0.2371], ["C", 0.1667, 0.1667, 0.2371], ["C", 0.3333, 0.5, 0.2371], ["C", 0.5, 0.8333, 0.2371], ["C", 0.5, 0.3333, 0.2371], ["C", 0.6667, 0.6667, 0.2371], ["C", 0.8333, 0.0, 0.2371], ["C", 0.6667, 0.1667, 0.2371], ["C", 0.8333, 0.5, 0.2371], ["C", 0.0, 0.8333, 0.2371], ["C", 0.0, 0.3333, 0.2371], ["H", 0.1667, 0.6667, 0.2608], ["H", 0.3333, 0.0, 0.2608], ["H", 0.1667, 0.1667, 0.2608], ["H", 0.3333, 0.5, 0.2608], ["H", 0.5, 0.8333, 0.2608], ["H", 0.5, 0.3333, 0.2608], ["H", 0.6667, 0.6667, 0.2608], ["H", 0.8333, 0.0, 0.2608], ["H", 0.6667, 0.1667, 0.2608], ["H", 0.8333, 0.5, 0.2608], ["H", 0.0, 0.8333, 0.2608], ["H", 0.0, 0.3333, 0.2608], ["Al", 0.112, 0.5124, 0.7247], ["O", 0.7944, 0.8218, 0.6932], ["Mg", 0.003, 0.8378, 0.9396], ["O", 0.7195, 0.519, 0.7453], ["Mg", 0.6967, 0.5031, 0.6602], ["O", 0.6895, 0.9512, 0.7481], ["O", 0.6816, 0.5248, 0.8626], ["O", 0.5649, 0.6421, 0.7334], ["O", 0.2027, 0.016, 0.8346], ["O", 0.6002, 0.9251, 0.8943], ["O", 0.9634, 0.1767, 0.8444], ["O", 0.1584, 0.8538, 0.6444], ["Al", 0.8367, 0.0055, 0.8308], ["O", 0.6588, 0.9851, 0.8284], ["O", 0.492, 0.8276, 0.697], ["Al", 0.0472, 0.5652, 0.8878], ["Mg", 0.9556, 0.7867, 0.6728], ["Al", 0.8512, 0.0758, 0.7314], ["O", 0.8659, 0.1046, 0.6924], ["Al", 0.7071, 0.3172, 0.8893], ["O", 0.3476, 0.6818, 0.6431], ["O", 0.9702, 0.7805, 0.8239], ["O", 0.3659, 0.4681, 0.9047], ["O", 0.6592, 0.8527, 0.6437], ["O", 0.1253, 0.7156, 0.7878], ["Al", 0.7971, 0.6224, 0.8921], ["O", 0.8309, 0.1666, 0.6429], ["Al", 0.172, 0.6688, 0.9484], ["O", 0.404, 0.8191, 0.7497], ["O", 0.0079, 0.9989, 0.9647], ["O", 0.9229, 0.7902, 0.7437], ["O", 0.2224, 0.8898, 0.7388], ["Al", 0.021, 0.6016, 0.8174], ["Al", 0.4067, 0.3439, 0.6696], ["O", 0.3503, 0.1774, 0.9634], ["O", 0.9262, 0.9927, 0.7992], ["Al", 0.325, 0.8421, 0.7136], ["O", 0.9283, 0.2072, 0.7602], ["O", 0.8426, 0.1507, 0.9635], ["O", 0.1547, 0.0345, 0.7737], ["Al", 0.7649, 0.6892, 0.7214], ["O", 0.4077, 0.9872, 0.7968], ["O", 0.0804, 0.6533, 0.854], ["O", 0.4203, 0.3666, 0.7578], ["Al", 0.5095, 0.2033, 0.9461], ["O", 0.0945, 0.4315, 0.8846], ["O", 0.8301, 0.6841, 0.9643], ["Al", 0.8891, 0.2958, 0.673], ["O", 0.4637, 0.2582, 0.8204], ["O", 0.4286, 0.9878, 0.8609], ["O", 0.9664, 0.983, 0.6442], ["Al", 0.1106, 0.3285, 0.8248], ["O", 0.7205, 0.2397, 0.7841], ["Al", 0.0651, 0.9447, 0.807], ["O", 0.6678, 0.8276, 0.9632], ["O", 0.6755, 0.2433, 0.8529], ["Al", 0.905, 0.3448, 0.7767], ["O", 0.1805, 0.3464, 0.6454], ["Mg", 0.767, 0.8817, 0.8943], ["Mg", 0.6808, 0.3332, 0.8162], ["Al", 0.375, 0.4541, 0.7319], ["O", 0.2718, 0.392, 0.8453], ["O", 0.9859, 0.4685, 0.6454], ["Mg", 0.327, 0.4682, 0.9439], ["O", 0.0193, 0.5176, 0.9631], ["Mg", 0.4767, 0.4283, 0.8441], ["Mg", 0.5594, 0.754, 0.8374], ["Al", 0.9923, 0.1408, 0.9476], ["O", 0.5111, 0.5194, 0.9648], ["O", 0.9701, 0.7868, 0.8968], ["O", 0.8363, 0.527, 0.804], ["O", 0.6634, 0.3229, 0.6412], ["Al", 0.4944, 0.838, 0.6591], ["O", 0.7522, 0.2867, 0.6968], ["Al", 0.387, 0.0672, 0.8307], ["Mg", 0.5854, 0.5338, 0.7732], ["Mg", 0.5669, 0.1734, 0.6734], ["O", 0.8191, 0.5908, 0.6951], ["O", 0.255, 0.5081, 0.7408], ["O", 0.5101, 0.9967, 0.6424], ["Mg", 0.0982, 0.2167, 0.6949], ["O", 0.5539, 0.3543, 0.6904], ["Mg", 0.3837, 0.815, 0.8858], ["Al", 0.7193, 0.4188, 0.7138], ["O", 0.5184, 0.0378, 0.9605], ["Al", 0.6233, 0.0628, 0.8653], ["O", 0.8367, 0.672, 0.6403], ["O", 0.6616, 0.3362, 0.9649], ["Al", 0.2842, 0.4988, 0.8759], ["O", 0.306, 0.3522, 0.6984], ["O", 0.1471, 0.3059, 0.9627], ["O", 0.7041, 0.6911, 0.9129], ["Al", 0.2842, 0.8518, 0.7725], ["O", 0.3351, 0.1699, 0.6473], ["O", 0.0494, 0.3785, 0.6952], ["Mg", 0.178, 0.5305, 0.6661], ["O", 0.0236, 0.4263, 0.8095], ["O", 0.9326, 0.0717, 0.9126], ["Al", 0.82, 0.9562, 0.6676], ["Al", 0.6669, 0.6711, 0.9497], ["O", 0.5778, 0.6038, 0.8127], ["O", 0.1117, 0.9706, 0.6939], ["Al", 0.5416, 0.7977, 0.7327], ["Mg", 0.9255, 0.6265, 0.764], ["O", 0.165, 0.2686, 0.7943], ["Mg", 0.7692, 0.6607, 0.8291], ["O", 0.3869, 0.0025, 0.6905], ["O", 0.5058, 0.4862, 0.6438], ["O", 0.7731, 0.8449, 0.852], ["Mg", 0.6809, 0.0538, 0.9316], ["O", 0.9626, 0.4761, 0.7474], ["O", 0.0268, 0.0828, 0.7335], ["O", 0.1565, 0.8173, 0.9633], ["O", 0.3169, 0.6492, 0.963], ["O", 0.5474, 0.2417, 0.9097], ["Al", 0.0913, 0.9477, 0.7348], ["Al", 0.2491, 0.9984, 0.6696], ["Mg", 0.3248, 0.2311, 0.7882], ["Mg", 0.0865, 0.8419, 0.8604], ["O", 0.86, 0.4944, 0.8984], ["O", 0.3869, 0.6733, 0.861], ["O", 0.7671, 0.1921, 0.8977], ["Mg", 0.6117, 0.033, 0.7855], ["Al", 0.0395, 0.1327, 0.7725], ["O", 0.1924, 0.6975, 0.9105], ["Mg", 0.9563, 0.2271, 0.8854], ["O", 0.1907, 0.6672, 0.7004]]}, "definitions": "The barrier for holes is the channel's valence edge less the insulator's, and that for electrons is the insulator's conduction edge less the channel's. By our own rule, the glass's valence edge passes over one filled level for every 20 anions, which in oxides usually puts it 0.2 to 0.7 eV under the highest, and with nitrogen can put it further. Its conduction edge passes over up to as many empty levels that are spread over fewer than ten atoms.", "run_times": ["r²SCAN and HSE06 on the channel's crystal (8 atoms): 8 s on 16 vCPUs (Intel Xeon).", "melt, quench and vibrations of the glass with PET-MAD, 6 runs (131 atoms): 1,795 to 3,274 s each on 4 vCPUs (AMD EPYC, Intel Xeon).", "r²SCAN relaxation of the glass in the DFT code, 6 runs (131 atoms): 74 to 202 s each on 16 vCPUs (AMD EPYC, Intel Xeon).", "levels of the glass in the DFT code, once with HSE06 and twice with dielectric-dependent PBE0, 6 runs (131 atoms): 227 to 406 s each on 16 vCPUs (AMD EPYC).", "melt and quench of the insulator on the channel with PET-MAD, 10 runs (295 atoms): 1,283 to 3,358 s each on 16 vCPUs (AMD EPYC).", "r²SCAN relaxation of the stack in the DFT code, 10 runs (391 atoms): 166 to 356 s each on 16 vCPUs (Intel Xeon)."]}